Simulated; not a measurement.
{"formula": "Sc3MnIr4", "space_group": "P4/mmm", "property": "electric field gradients and quadrupole couplings", "method": {"name": "r²SCAN", "program": "dft", "known_error": "In our tests on 74 crystals, none a known magnet or with a U, 83 quadrupole couplings lay typically 10% from the measured ones, but small ones can be far off, and in four salts with nearly degenerate d orbitals Fe's Mössbauer splittings were mostly 1.6 to 3 times too large."}, "notes": ["Spin–orbit coupling is left out, which can move the gradients at and beside Ir. In our tests it moved some heavy elements' by next to nothing, and Bi's in Bi₂Se₃ by over half.", "The gradients are those of the magnetic state, whose order, uneven filling of the orbitals or slight distortion can give a site a gradient or an asymmetry that the structure's symmetry forbids. An NQR line leaves out the hyperfine field of that order, which would split it.", "The remaining notes are on the crystal's structure and ground state.", "r²SCAN can give a metal moments that are too large, or that the real one lacks, and can choose the wrong order."], "caution": "Some of these results are doubtful; see the notes after them.", "values": {"sites": null}, "structure": {"cell": {"a": 3.184, "c": 12.593}, "sites": [["Sc", "1a", 0, 0, 0], ["Sc", "2g", 0, 0, 0.2579], ["Mn", "1b", 0, 0, 0.5], ["Ir", "2h", 0.5, 0.5, 0.128], ["Ir", "2h", 0.5, 0.5, 0.3844]], "relaxed_in": "r²SCAN", "starting_structure": "a calculated one from the Alexandria database"}, "ground_state": {"method": "r²SCAN", "program": "dft", "energy_above_hull_meV_per_atom": 36, "magnetic_order": "antiferromagnetic", "kind_of_order_is_decided_in_this_method": false}, "notes_on_the_results": {"notes": ["The gradients are for atoms at rest. Vzz is the tensor's principal value of largest size, in 10²¹ V/m², and η its asymmetry. C_Q is the size of eQVzz/h, for ¹⁹¹Ir, which has spin 3/2 and Q = +816 mb (Stone, IAEA, INDC(NDS)-0833, 2021). A site's number counts its element's sites in the structure's order. None is given as a value, since a gradient at Ir didn't settle.", "The gradient at Ir1 didn't settle, since its Vzz of about +1.44 changes by 0.38 on a coarser mesh of k-points.", "At Ir2, Vzz = −5.09 towards a neighbouring Ir and η = 0.10, so ¹⁹¹Ir has C_Q = 100 MHz and its NQR line at 50.3 MHz. A coarser mesh of k-points changes it by 6%.", "By Löwdin's projections, Ir2's d orbitals hold 8.17 electrons, and dxy + dx²−y² − (dxz + dyz)/2 − dz² is −0.02, with z along the axis of Vzz. These counts move charge from anions to cations, so they compare only between sites with like neighbours, and to about 0.03 electron. A positive imbalance makes Vzz more positive, but uneven p orbitals, which aren't counted, often outweigh it.", "Vzz at other sites: Sc1 −0.08, Sc2 −0.06, Mn +0.65. Vzz at Sc is unsure, since it changes much with the k-points.", "At another element's site that isn't called unsure, a coarser mesh of k-points may change the gradient by up to a quarter, or by 0.04 × 10²¹ V/m² where it is small.", "The remaining notes are on the crystal's structure and ground state.", "The magnetic order is undecided, since the lowest states are too close to rank with confidence.", "A non-collinear magnetic order, of which none was calculated, is likely to be lower."]}, "run_times": {"this_property": ["r²SCAN single point with electric field gradients, 2 runs (32 atoms, spin-polarised, 800 eV cutoff): 3.5 min (120 k-points) and 10 min (192 k-points) on 16 vCPUs (Intel Xeon).", "r²SCAN single point (32 atoms, 200 k-points, spin-polarised): 96 s on 16 vCPUs (AMD EPYC).", "Together these used 4.1 vCPU-hours."]}}